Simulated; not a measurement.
{"formula": "Na2Mn3O7", "space_group": "P-1", "property": "effective masses", "method": {"name": "r²SCAN+U without spin–orbit coupling or phonons, as the bare bands' conductivity masses, averaged over each edge's carriers at 300 K", "program": "The DFT code and BoltzTraP2 26.3.1"}, "notes": ["A carrier's mass is the harmonic mean over directions.", "The distance to the next band is the least at one k-point, among the states within 0.1 eV of the edge.", "A density-of-states mass is that of one band with both spins which would hold as many carriers.", "The moments are held in their order, which a real crystal may have lost at 300 K. Another order, even of nearly the same energy, can halve or double a heavy mass.", "Values are capped at 50 mₑ. A heavier mass is only rough, and the interpolation's noise can make it far too light.", "These masses can depend strongly on the U, and with the same U two codes differed by a quarter in one of our tests. Real carriers in such a crystal may hop as small polarons, which are left out.", "Coordinates of k are in the reciprocal axes of the conventional cell.", "The remaining notes are on the crystal's structure and ground state.", "In our tests on oxides, the gap in r²SCAN with a U missed measured ones by 0.5 eV on average, and was about as often too wide as too narrow.", "r²SCAN+U can choose the wrong magnetic order, or give one to a crystal that really has none."], "caution": "Some of these results are doubtful; see the notes after them.", "values": {"electron_mass_mₑ": 2.3, "electron_masses_by_direction_mₑ": {"at 12° from c": 1.8, "at 21° from [111]": 2.2, "at 12° from [1−10]": 3.3}, "electron_density_of_states_mass_mₑ": 3.9, "effective_density_of_conduction_states_at_300_K_per_cm3": 1.9e+20, "conduction_bottom_at": "near k = (0.25, −0.13, 0.29)", "distance_to_the_next_conduction_band_of_its_spin_eV": 0.03, "distance_to_the_conduction_bottom_of_the_other_spin_eV": 0.48, "hole_mass_mₑ": 16, "hole_masses_by_direction_mₑ": {"at 2° from c": 8.0, "at 27° from the normal to the ac plane": 17, "at 6° from [1−10]": "over 50"}, "hole_density_of_states_mass_mₑ": 11, "effective_density_of_valence_states_at_300_K_per_cm3": 9.2e+20, "valence_top_at": "zone-boundary point k = (0.5, 0, −0.5)", "distance_to_the_next_valence_band_of_its_spin_eV": 0.01, "distance_to_the_valence_top_of_the_other_spin_eV": 0.57}, "structure": {"cell": {"a": 6.7, "b": 6.739, "c": 7.552, "alpha": 103.6, "beta": 109.24, "gamma": 111.29}, "sites": [["Na", "2i", 0.1637, 0.1721, 0.4362], ["Na", "2i", 0.2387, 0.3139, 0.0225], ["Mn", "2i", 0.1423, 0.6399, 0.4193], ["Mn", "2i", 0.2793, 0.7808, 0.8584], ["Mn", "2i", 0.4232, 0.9206, 0.279], ["O", "2i", 0.0469, 0.356, 0.2216], ["O", "2i", 0.1132, 0.8006, 0.2536], ["O", "2i", 0.1894, 0.5105, 0.6337], ["O", "2i", 0.2372, 0.9144, 0.6529], ["O", "2i", 0.3703, 0.6816, 0.0635], ["O", "2i", 0.3771, 0.0563, 0.0855], ["O", "2i", 0.4714, 0.7927, 0.4815]], "relaxed_in": "r²SCAN+U (U = 1.7 eV on Mn)", "starting_structure": "a calculated one from the Materials Project"}, "ground_state": {"method": "r²SCAN+U", "program": "dft", "energy_above_hull_meV_per_atom": 0, "magnetic_order": "ferromagnetic", "kind_of_order_is_decided_in_this_method": false}, "notes_on_the_results": {"notes": ["Holes, whose edge lies at the zone-boundary point k = (0.5, 0, −0.5): 7.97 mₑ at 2° from c, 17.2 at 27° from the normal to the ac plane and 180 at 6° from [1−10], with a harmonic mean of 15.9. Their density-of-states mass, that of one band with both spins which would hold as many carriers as all their valleys do, is 11.0 mₑ. At the edge's own wavevector, the next band of its spin lies 0.19 eV lower. Among the states within 0.1 eV of the edge, that vertical distance falls to about 0.01 eV. The other spin's edge lies about 0.57 eV lower.", "The remaining notes are on the crystal's structure and ground state.", "The magnetic order is undecided, since the lowest states are too close to rank with confidence.", "The gap depends on the order: in r²SCAN+U and on the same k-points, another state, with opposed spins and no net moment, has a gap that is 0.09 eV wider."], "on_the_method": {"known_error": "We have no test on magnets or on bands as narrow as its holes', whose masses depend strongly on the functional and the U, and whose real carriers often hop as small polarons."}}, "run_times": {"this_property": ["r²SCAN+U single point with band energies, 6 runs (24 atoms, 180 k-points, spin-polarised): from 40 s (bands at 92 k-points) to 87 s (bands at 320 k-points) on 16 vCPUs (AMD EPYC), summing to 6.6 min.", "BoltzTraP2, band interpolation and Boltzmann transport (24 atoms, 11 bands, 618 irreducible k-points): 11 s on 4 vCPUs (Intel Xeon).", "Together these used 1.8 vCPU-hours."]}}